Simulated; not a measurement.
{"material": "amorphous SiO₂/largely crystalline HfO₂ with an oxide layer of 50% Ba and 50% Tl, at 10.9×10¹⁴ cations/cm²", "family": "thinner and thicker dipole layers between amorphous silica and largely crystalline hafnia", "design": {"dopant": "Tl", "codopant": "Ba", "share": 50, "cations": 12}, "added_cations_1e14_per_cm2": {"Ba": 5.44, "Tl": 5.44}, "method": "Learned potentials made this structure. NEP89 quenched the two films, and PET-MAD relaxed them, and then, with every mass set to 25 u, melted the middle of the stack at 5000 K, held it at 3200 K for 4.5 ps, cooled it to 1400 K in 9 ps and then to 100 K, and relaxed it. r²SCAN at 500 eV (PAW, Γ point, dipole correction) then relaxed it for up to 12 steps, towards 0.12 eV/Å. Atoms tagged 0 stayed where the potentials put them, and those tagged 2 moved as one body. The undoped stacks' and crystalline oxides' values were calculated beforehand in the DFT code, with the same PAW files. A threshold shift is the vacuum step of a blank, which is the same stack with a layer of HfO₂, less this stack's. The blank's layer has as many cations as this one. What HSE06 adds to the blank is taken from a blank with eight. No cell was tested for whether bonds still join the silica to the hafnia.", "check_against_measurements": "At this dose the method failed its check. With La, Al and Y, mean shifts from the blank were 0.37 V off, where predicting no shift gives 0.29, though the three came out in the measured order. From the stack with no layer, which wasn't the check's zero, they were 0.20 V off. The measured values were interpolated or scaled from other doses, and the other elements and quantities are unchecked at this one. No measured shift was compared for Ba. No measured shift was compared for Tl.", "limits": "There is no silicon channel, gate metal or fixed charge, and the layer was put at the interface by hand. The potentials have no explicit long-range electrostatics. PET-MAD's energies favour large dipoles more than r²SCAN's do, so it probably exaggerates differences between layers. The slab's free faces can set its gap. The melt's height is fixed by an assumed volume for each oxide, which the added thickness mostly repeats.", "note": "This is one small glass. Its step scatters from glass to glass by 0.6 to 1.2 V, depending on the layer, so only the mean of many is a prediction. A state's shares are as the DFT code divides it among the atoms, and another division would give other shares.", "zero_of_the_shifts": "The blank only adds HfO₂ to HfO₂, which should shift nothing, yet its vacuum step lies 0.41 ± 0.05 V from that of the stack with no layer, for an unknown cause. So the zero of these shifts is unsure by about that much, and those from the blank were mostly more negative than the measured ones.", "threshold_shift_of_all_cells_V": {"mean": -1.543, "standard_error": 0.081, "cells": 124, "mean_from_the_stack_with_no_layer": -1.138}, "r2SCAN": {"vacuum_step_hafnia_less_silica_eV": -1.536, "slab_gap_eV": 2.93, "highest_filled_state_shares": {"O": 0.59, "Si": 0.01, "Hf": 0.01, "Tl": 0.37, "Ba": 0.02}, "lowest_empty_state_shares": {"O": 0.27, "Si": 0.01, "Hf": 0.02, "Tl": 0.58, "Ba": 0.12}, "threshold_shift_V": -0.446, "largest_force_left_eV_per_angstrom": 0.059, "dopants": {"Ba": {"effective_coordination_number": 5.01, "oxygen_bond_angstrom": 2.667, "share_of_its_oxygens_on_Si": 0.74, "share_of_its_oxygens_on_Hf": 0.26}, "Tl": {"effective_coordination_number": 3.85, "oxygen_bond_angstrom": 2.592, "share_of_its_oxygens_on_Si": 0.55, "share_of_its_oxygens_on_Hf": 0.45}}, "Si_O_Si_bridges": 42, "oxygens_on_one_Si": 12, "O_O_bonds": 0}, "structure_from_the_learned_potentials": {"cell_angstrom": [10.5, 10.5, 31.0], "elements": "O O O O Si O Si O O O O O Si O O Si Si Si O Si Si O O O Si O Si O O Si O O O Si O O O O O Si Si O O Si O O O O O Si Si O O O O O O Si Si O Si O O O Si Si O O Si O O Si O O Hf Hf O O O O O O O O O Hf Hf O Hf O Hf Hf Hf Hf O O Hf O Hf O O O O O O O O Hf Hf O Hf Hf Hf O O O Hf O O O O O O Hf O Hf O O O O O O Hf Hf O O O Hf O O O O Hf Hf Tl Tl O Ba Tl O O Ba Tl Ba O Ba O Ba O O O Tl Ba O Tl", "tags": "101100001101111010111001000011101101111100010001011101000000111001010010112112121122211212111222212212111212222211222221211211111212212111122212111111111111111111111", "positions_angstrom": [[4.072, 8.064, 13.672], [8.443, 6.073, 7.856], [6.869, 7.234, 11.578], [5.189, 9.69, 11.842], [9.724, 2.888, 8.337], [2.887, 0.908, 8.042], [4.263, 3.494, 7.01], [10.034, 6.24, 5.846], [0.996, 9.293, 9.979], [0.508, 3.464, 11.267], [4.219, 4.968, 6.343], [9.779, 6.437, 10.477], [3.395, 1.809, 9.288], [5.024, 5.881, 10.26], [1.088, 5.634, 12.373], [7.697, 0.242, 5.867], [1.825, 4.387, 11.614], [8.454, 5.959, 6.223], [6.642, 1.373, 11.735], [1.817, 8.593, 11.19], [6.425, 5.778, 11.098], [3.634, 6.554, 8.205], [2.22, 6.694, 6.04], [0.054, 0.933, 11.851], [1.938, 1.7, 6.956], [7.77, 4.581, 5.633], [6.352, 8.117, 6.127], [4.83, 7.526, 5.982], [7.611, 5.062, 10.112], [5.8, 0.336, 10.868], [9.97, 2.778, 17.049], [3.028, 2.708, 6.254], [8.915, 8.836, 9.11], [8.963, 5.563, 9.337], [8.655, 2.882, 7.15], [9.668, 1.925, 9.663], [2.767, 3.688, 12.681], [6.28, 4.758, 12.353], [2.076, 1.861, 10.232], [0.509, 1.906, 10.705], [7.491, 9.409, 8.51], [9.236, 10.458, 5.424], [0.541, 7.594, 7.941], [10.297, 6.6, 12.067], [6.641, 9.567, 5.395], [3.904, 3.24, 8.602], [10.012, 4.357, 8.972], [6.698, 9.988, 9.79], [6.643, 8.289, 7.71], [3.522, 6.228, 9.809], [8.68, 3.667, 17.64], [2.59, 9.662, 12.105], [7.672, 0.173, 7.501], [9.252, 6.496, 13.245], [0.144, 10.117, 7.708], [0.609, 8.67, 5.54], [5.844, 3.1, 6.839], [0.024, 8.908, 8.789], [0.727, 7.261, 6.341], [7.322, 1.73, 5.315], [9.797, 3.511, 15.514], [0.603, 8.036, 12.128], [2.861, 7.526, 10.565], [1.306, 0.767, 5.783], [0.179, 10.134, 6.078], [4.022, 9.504, 12.971], [0.671, 2.4, 7.756], [0.377, 4.699, 15.528], [3.73, 6.478, 6.607], [7.495, 7.1, 5.581], [4.594, 1.122, 10.092], [7.357, 3.101, 6.221], [5.09, 5.394, 22.005], [10.114, 3.571, 20.121], [7.458, 7.135, 25.257], [9.032, 1.775, 20.238], [5.247, 7.155, 19.899], [8.606, 1.886, 25.685], [2.226, 1.817, 21.465], [8.932, 3.637, 23.872], [7.572, 8.917, 21.691], [2.338, 9.159, 21.529], [3.355, 5.382, 25.682], [0.958, 3.633, 23.679], [0.919, 8.885, 25.637], [1.114, 0.225, 21.627], [1.067, 9.299, 17.526], [8.607, 8.884, 25.685], [6.21, 3.612, 21.573], [6.206, 3.638, 23.672], [3.883, 8.673, 20.233], [1.09, 3.501, 21.547], [1.187, 7.342, 21.606], [7.458, 3.636, 25.258], [3.361, 8.889, 25.681], [6.165, 8.887, 25.626], [4.797, 8.888, 24.152], [0.104, 5.453, 21.949], [10.049, 8.886, 24.163], [3.36, 1.886, 25.681], [7.987, 7.183, 19.985], [3.677, 3.636, 23.864], [10.278, 8.926, 21.968], [3.55, 5.407, 17.953], [0.017, 7.211, 20.001], [3.682, 7.136, 23.872], [10.469, 0.264, 19.969], [4.797, 1.888, 24.151], [7.461, 0.134, 25.258], [0.916, 1.887, 25.64], [10.049, 1.887, 24.164], [2.211, 3.634, 25.262], [6.379, 0.097, 21.481], [1.057, 7.936, 16.139], [8.93, 7.139, 23.867], [6.161, 5.387, 25.629], [2.211, 7.136, 25.262], [6.208, 7.134, 23.67], [0.96, 7.139, 23.678], [7.544, 1.99, 21.496], [3.681, 0.138, 23.865], [5.126, 10.268, 19.973], [5.069, 8.779, 22.043], [2.215, 0.135, 25.263], [3.982, 0.301, 13.933], [6.498, 7.117, 21.498], [7.876, 0.076, 19.827], [10.206, 1.851, 22.048], [5.102, 1.866, 22.009], [0.913, 5.39, 25.63], [7.673, 5.145, 21.432], [8.603, 5.388, 25.681], [4.794, 5.385, 24.154], [3.992, 5.392, 19.837], [6.165, 1.889, 25.625], [2.858, 6.846, 20.755], [2.399, 4.234, 20.308], [9.25, 5.576, 20.24], [1.49, 0.43, 16.591], [8.934, 0.136, 23.872], [0.959, 0.135, 23.682], [6.208, 0.135, 23.672], [9.084, 8.901, 20.15], [10.045, 5.389, 24.157], [6.375, 6.933, 13.855], [8.354, 9.243, 12.054], [8.985, 5.119, 18.274], [1.415, 1.066, 13.981], [5.377, 4.358, 16.804], [2.54, 4.999, 10.266], [8.274, 4.064, 16.05], [2.439, 6.345, 14.728], [4.145, 0.475, 16.44], [8.431, 3.091, 12.133], [9.711, 2.519, 14.307], [1.935, 3.415, 17.523], [2.638, 9.059, 18.724], [4.893, 2.765, 13.443], [3.798, 2.846, 15.889], [9.584, 9.021, 18.093], [7.95, 2.647, 18.636], [7.803, 0.189, 17.3], [9.286, 6.813, 16.007], [5.365, 3.882, 19.808], [3.884, 1.764, 19.609]]}, "structure_after_r2SCAN": {"cell_angstrom": [10.5, 10.5, 31.0], "elements": "O O O O Si O Si O O O O O Si O O Si Si Si O Si Si O O O Si O Si O O Si O O O Si O O O O O Si Si O O Si O O O O O Si Si O O O O O O Si Si O Si O O O Si Si O O Si O O Si O O Hf Hf O O O O O O O O O Hf Hf O Hf O Hf Hf Hf Hf O O Hf O Hf O O O O O O O O Hf Hf O Hf Hf Hf O O O Hf O O O O O O Hf O Hf O O O O O O Hf Hf O O O Hf O O O O Hf Hf Tl Tl O Ba Tl O O Ba Tl Ba O Ba O Ba O O O Tl Ba O Tl", "tags": "101100001101111010111001000011101101111100010001011101000000111001010010112112121122211212111222212212111212222211222221211211111212212111122212111111111111111111111", "positions_angstrom": [[4.132, 8.111, 13.666], [8.443, 6.073, 7.856], [6.886, 7.265, 11.488], [5.202, 9.681, 11.791], [9.724, 2.888, 8.337], [2.887, 0.908, 8.042], [4.263, 3.494, 7.01], [10.034, 6.24, 5.846], [1.016, 9.28, 9.964], [0.511, 3.44, 11.24], [4.219, 4.968, 6.343], [9.78, 6.434, 10.474], [3.394, 1.809, 9.286], [5.01, 5.843, 10.25], [1.068, 5.611, 12.384], [7.697, 0.242, 5.867], [1.807, 4.38, 11.607], [8.454, 5.959, 6.223], [6.658, 1.372, 11.72], [1.832, 8.585, 11.176], [6.426, 5.801, 11.06], [3.634, 6.554, 8.205], [2.22, 6.694, 6.04], [0.056, 0.882, 11.813], [1.938, 1.7, 6.956], [7.77, 4.581, 5.633], [6.352, 8.117, 6.127], [4.83, 7.526, 5.982], [7.601, 5.058, 10.085], [5.809, 0.346, 10.85], [10.118, 2.881, 16.805], [3.028, 2.708, 6.254], [8.916, 8.834, 9.109], [8.964, 5.563, 9.332], [8.655, 2.882, 7.15], [9.658, 1.917, 9.652], [2.77, 3.667, 12.644], [6.307, 4.818, 12.349], [2.075, 1.832, 10.226], [0.504, 1.882, 10.689], [7.491, 9.409, 8.51], [9.236, 10.458, 5.424], [0.541, 7.594, 7.941], [10.304, 6.597, 12.064], [6.641, 9.567, 5.395], [3.904, 3.24, 8.602], [10.012, 4.357, 8.972], [6.71, 10.005, 9.779], [6.643, 8.289, 7.71], [3.512, 6.215, 9.802], [8.805, 3.695, 17.421], [2.607, 9.656, 12.086], [7.672, 0.173, 7.501], [9.241, 6.542, 13.229], [0.144, 10.117, 7.708], [0.609, 8.67, 5.54], [5.844, 3.1, 6.839], [0.024, 8.908, 8.789], [0.727, 7.261, 6.341], [7.322, 1.73, 5.315], [9.956, 3.717, 15.323], [0.624, 8.023, 12.111], [2.887, 7.521, 10.57], [1.306, 0.767, 5.783], [0.179, 10.134, 6.078], [4.049, 9.523, 12.929], [0.671, 2.4, 7.756], [0.503, 4.92, 15.469], [3.73, 6.478, 6.607], [7.495, 7.1, 5.581], [4.606, 1.145, 10.086], [7.357, 3.101, 6.221], [5.243, 5.439, 21.816], [10.286, 3.591, 19.915], [7.632, 7.168, 25.062], [9.198, 1.796, 20.021], [5.387, 7.209, 19.701], [8.78, 1.919, 25.489], [2.37, 1.836, 21.229], [9.106, 3.67, 23.676], [7.716, 8.94, 21.514], [2.497, 9.177, 21.402], [3.53, 5.415, 25.487], [1.132, 3.666, 23.484], [1.093, 8.918, 25.442], [1.271, 0.245, 21.422], [1.123, 9.449, 17.463], [8.781, 8.917, 25.49], [6.361, 3.656, 21.376], [6.381, 3.671, 23.477], [4.018, 8.723, 20.066], [1.249, 3.525, 21.345], [1.332, 7.375, 21.407], [7.632, 3.669, 25.063], [3.536, 8.922, 25.486], [6.34, 8.92, 25.431], [4.972, 8.921, 23.956], [0.258, 5.478, 21.757], [10.224, 8.919, 23.967], [3.535, 1.919, 25.485], [8.121, 7.199, 19.807], [3.852, 3.669, 23.668], [10.429, 8.96, 21.777], [3.691, 5.474, 17.753], [0.152, 7.24, 19.805], [3.856, 7.169, 23.676], [10.634, 0.261, 19.743], [4.971, 1.921, 23.956], [7.635, 0.167, 25.063], [1.091, 1.92, 25.444], [10.223, 1.92, 23.968], [2.385, 3.667, 25.066], [6.534, 0.146, 21.289], [1.141, 8.104, 16.072], [9.104, 7.172, 23.671], [6.335, 5.42, 25.434], [2.385, 7.169, 25.067], [6.382, 7.167, 23.475], [1.134, 7.172, 23.482], [7.705, 2.068, 21.262], [3.855, 0.171, 23.669], [5.291, 10.306, 19.779], [5.224, 8.819, 21.853], [2.39, 0.168, 25.068], [4.013, 0.344, 13.854], [6.632, 7.149, 21.301], [8.015, 0.109, 19.69], [10.36, 1.858, 21.843], [5.266, 1.902, 21.814], [1.088, 5.423, 25.435], [7.826, 5.17, 21.258], [8.778, 5.421, 25.486], [4.969, 5.418, 23.958], [4.142, 5.447, 19.626], [6.339, 1.922, 25.43], [2.994, 6.891, 20.541], [2.561, 4.285, 20.132], [9.391, 5.596, 20.064], [1.565, 0.569, 16.537], [9.108, 0.169, 23.677], [1.134, 0.168, 23.487], [6.383, 0.168, 23.477], [9.204, 8.916, 19.985], [10.219, 5.422, 23.962], [6.508, 6.973, 13.794], [8.386, 9.294, 12.017], [9.072, 5.123, 18.129], [1.462, 1.122, 13.914], [5.535, 4.272, 16.73], [2.51, 5.003, 10.256], [8.403, 4.178, 15.855], [2.576, 6.44, 14.776], [4.206, 0.454, 16.303], [8.428, 3.141, 12.048], [9.928, 2.775, 14.078], [2.05, 3.462, 17.376], [2.72, 9.173, 18.631], [4.928, 2.788, 13.368], [3.912, 2.851, 15.799], [9.61, 9.07, 17.924], [8.128, 2.608, 18.39], [7.648, 0.128, 17.227], [9.361, 6.963, 15.998], [5.531, 3.943, 19.603], [4.062, 1.804, 19.376]]}, "run_times": ["melt and quench of 2 cells with the learned potential PET-MAD, 64 runs (165 atoms): 3,746 to 5,618 s each on 4 vCPUs (AMD EPYC).", "r²SCAN relaxation, 124 runs (165 atoms): 135 to 843 s each on 16 vCPUs (AMD EPYC, Intel Xeon).", "HSE06 single point, 4 runs (165 atoms): 507 to 550 s each on 16 vCPUs (AMD EPYC)."]}